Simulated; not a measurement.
{"formula": "Ga4SiO8", "space_group": "C2/m", "property": "elastic stiffness", "method": {"name": "r²SCAN, from the stresses under strains of about 1% with the atoms relaxed, at 0 K", "program": "dft", "known_error": "In our tests of r²SCAN on semiconductors and insulators without moments, the bulk modulus was typically 6% from the measured one (167 crystals), and the shear modulus 4%, mostly too high (57)."}, "notes": ["The constants are the independent ones, in Voigt's notation, with x along a and y in the plane of a and b.", "The first three moduli are a polycrystal's, as Hill's means of Reuss's and Voigt's bounds, and they give the sound speeds and the Debye temperature. The hydrostatic bulk modulus is a single crystal's, in the limit of zero pressure. The minimum conductivity is Cahill's estimate of what vibrations alone would carry in the same solid fully disordered, at high temperature, and isn't the crystal's.", "An elastically stable crystal can still have unstable vibrations.", "The remaining notes are on the crystal's structure and ground state.", "The gap in r²SCAN is typically 20 to 30% too narrow, by our tests."], "structure": {"cell": {"a": 12.291, "b": 2.942, "c": 9.311, "beta": 126.2}, "sites": [["Ga", "4i", 0.2435, 0, 0.6434], ["Ga", "4i", 0.461, 0, 0.2774], ["Si", "2a", 0, 0, 0], ["O", "4i", 0.1156, 0, 0.7031], ["O", "4i", 0.1523, 0, 0.2066], ["O", "4i", 0.3544, 0, 0.5367], ["O", "4i", 0.4447, 0, 0.0681]], "relaxed_in": "r²SCAN", "starting_structure": "a calculated one from the Alexandria database"}, "values": {"bulk_modulus_GPa": 186, "shear_modulus_GPa": 89.3, "young_modulus_GPa": 231, "poisson_ratio": 0.29, "elastically_stable": true, "elastic_constants_GPa": {"C11": 218, "C12": 132, "C13": 133, "C22": 413, "C23": 118, "C33": 359, "C44": 90.3, "C55": 76.4, "C66": 99.1, "C15": -28.6, "C25": -9.2, "C35": -15.5, "C46": -0.8}, "density_g_per_cm3": 5.32, "hydrostatic_bulk_modulus_GPa": 176, "bulk_modulus_bounds_GPa": [176, 195], "shear_modulus_bounds_GPa": [85.1, 93.6], "universal_anisotropy_index": 0.61, "bulk_over_shear_modulus": 2.08, "young_moduli_along_x_y_z_GPa": [142, 327, 273], "linear_compressibilities_along_x_y_z_per_TPa": [3.42, 1.0, 1.26], "longitudinal_sound_speed_km_per_s": 7.57, "transverse_sound_speed_km_per_s": 4.1, "mean_sound_speed_km_per_s": 4.57, "debye_temperature_K": 623, "minimum_lattice_thermal_conductivity_W_per_m_K": 1.8}, "ground_state": {"method": "r²SCAN", "program": "dft", "energy_above_hull_meV_per_atom": 65, "magnetic_order": "none"}, "run_times": {"this_property": ["r²SCAN relaxation in a fixed cell for the elastic constants, 9 runs (13 atoms, 144 k-points): from 18 s to 71 s (both of those: 5 steps) on 4 vCPUs, summing to 6.0 min."]}}